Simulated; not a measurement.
{"formula": "La3Co7Al2", "space_group": "R-3m", "property": "Bader charges", "method": {"name": "r²SCAN, with Bader's analysis of the density", "program": "our DFT code", "known_error": "In our tests on over 100 crystals, our DFT code's and VASP's mean charges of an element differed by 0.01 e in the median, and by about 0.3 e at most, in perchlorates, where our DFT code's match a calculation with all the electrons."}, "notes": ["Sites are numbered by element in the order of the structure's list, and are given only where an element's atoms differ by 0.05 e or more.", "A Bader charge is not an oxidation state: in a salt it's usually smaller, and in an alloy it also counts how the atoms share the space.", "Our own script averages the atoms' charges, and gives any maximum of the density on a bond between two like atoms of a non-metal or metalloid to those atoms.", "Electrons between the atoms, as in an electride, count as an atom's unless the density has a maximum there.", "The remaining notes are on the crystal's structure and ground state.", "r²SCAN puts the magnetic metals Cr, Fe and Co too low in energy beside many of their compounds, so one that has been made can seem unstable, most of all where that element is among its competing phases.", "r²SCAN can give a metal moments that are too large, or that the real one lacks, and can choose the wrong order."], "values": {"mean_charges_e": {"La": 1.18, "Co": -0.86, "Al": 1.23}, "charges_of_unlike_sites_e": {"La1": 1.23, "La2": 1.15, "Co1": -0.45, "Co2": -0.92}, "mean_basin_volumes_Å3": {"La": 20.3, "Co": 16.7, "Al": 9.2}}, "structure": {"cell": {"a": 5.335, "c": 23.835}, "sites": [["La", "3a", 0, 0, 0], ["La", "6c", 0, 0, 0.1398], ["Co", "3b", 0, 0, 0.5], ["Co", "18h", 0.174, 0.826, 0.2513], ["Al", "6c", 0, 0, 0.3291]], "relaxed_in": "r²SCAN", "starting_structure": "a guess, made by putting other elements into a known structure and scaling its cell"}, "ground_state": {"method": "r²SCAN", "program": "our DFT code", "energy_above_hull_meV_per_atom": 137, "magnetic_order": "antiferromagnetic"}, "run_times": {"this_property": ["Our DFT code, r²SCAN single point with Bader charges (24 atoms, 338 k-points, spin-polarised): 91 s on 16 vCPUs (AMD EPYC)."]}}